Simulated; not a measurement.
{"formula": "AgHgUBr6", "space_group": "P-31c", "property": "magnetic ordering temperature, exchange couplings and magnons", "method": {"name": "r²SCAN+rVV10 fit to collinear orders' energies, with a classical Monte Carlo", "program": "The DFT code and UppASD 6.0.2", "known_error": "Our tests had too few crystals with such spins to give its error."}, "notes": ["These values belong to the calculated collinear order, which may well not be the real one, and another order would have others.", "The couplings are from the energies of collinear orders, with the relaxed crystal held. 9 runs were made, in cells of up to 36 atoms. The k-meshes have 16 to 48 points.", "The Curie–Weiss temperature is much rougher than an ordering temperature, and can have the wrong sign where couplings compete.", "With the same couplings, quantum spins S would have mean-field and Curie–Weiss temperatures (S + 1)/S times as large as these classical ones.", "The remaining notes are on the crystal's structure and ground state.", "A partly filled 5f shell has several states in r²SCAN, and a calculation can end in one that is up to 0.1 eV per atom above the lowest, with another gap and another ranking of the magnetic orders.", "The ground state's moments on uranium are the spins alone, without the orbital moments that spin–orbit coupling brings. The real moments on uranium, and their order, may be quite different, or they may vanish.", "r²SCAN puts the filled 5f levels of uranium too high and the empty ones too low, so the real gap may be much wider than r²SCAN's, as it was by 1.5 to 2 eV in our tests of three dioxides.", "r²SCAN+rVV10 can choose the wrong magnetic order, or give one to a crystal that really has none."], "caution": "Some of these results are doubtful; see the notes after them.", "values": {"neel_temperature_K": null}, "structure": {"cell": {"a": 7.004, "c": 13.062}, "sites": [["Ag", "2c", "1/3", "2/3", 0.25], ["Hg", "2b", 0, 0, 0], ["U", "2d", "2/3", "1/3", 0.25], ["Br", "12i", -0.0048, 0.3368, 0.622]], "relaxed_in": "r²SCAN+rVV10", "starting_structure": "a calculated one from the Alexandria database"}, "ground_state": {"method": "r²SCAN+rVV10", "program": "dft", "energy_above_hull_meV_per_atom": 98, "magnetic_order": "antiferromagnetic"}, "notes_on_the_results": {"notes": ["Those differ slightly, which adds to the error of any difference between the runs, and can by itself fail a check.", "Because of the f moments of U, none of the figures below is given as a value.", "They are fitted to E = −Σ J e·e over pairs of unit vectors, so a positive J favours parallel spins. There are 2 couplings, out to 7.7 Å, which take in those of longer bonds. The fit misses the energies by 0.38 meV per spin, where those energies span 7.5 meV per spin. So large a misfit could hide weak couplings that matter, so the results are rough. The spins are U 3.0 μB, by the orders' net moments. Spin–orbit coupling is left out, and the functional describes the f moments of U badly, so what follows may be far from the truth.", "The chief couplings in meV, each with the first atom's number of such neighbours and how their spins lie: U–U −1.50 (6 at 7.00 Å, 67% opposed), −0.35 (6 at 7.68 Å, half opposed).", "All of one atom's couplings add up to: U +2.99 meV. In such a sum each counts as positive where it favours this order. In the model, parallel spins lie 7.0 meV per spin above this order, with the structure held.", "Cooled in UppASD, the model ends in a spiral or canted state, 0.79 meV per spin below this order. That gain is 34.5% of the cooled state's energy. In that state the U–U pairs at 7.00 Å that are parallel in this order have a mean cosine of −0.31, and the U–U pairs at 7.00 Å that are opposed in this order have a mean cosine of −0.59.", "In a classical Monte Carlo (UppASD) the cooled state orders at 6.5 K, against 17 K in mean field. That state isn't the collinear order that was calculated. In two directions or three the order has next to no stiffness against a slow twist, since its couplings are weak there, or cancel. The Monte Carlo's figure then rests on what little holds the order together, and on the shape of the sample that was simulated, so it isn't given as a value. Whether and where the real crystal orders would also depend on quantum fluctuations and on the anisotropy, which is left out. The Curie–Weiss temperature is −43 K for these classical spins.", "The remaining notes are on the crystal's structure and ground state.", "The crystal's relaxation moved far from the starting structure.", "The crystal's strongest bonds, judged by their lengths, formed layers before its relaxation, and now form a three-dimensional network."]}, "run_times": {"this_property": ["r²SCAN+rVV10 single point (36 atoms, 16 k-points, spin-polarised): 3.1 min on 16 vCPUs (Intel Xeon).", "r²SCAN+rVV10 single point, 8 runs (spin-polarised): from 43 s (18 atoms, 48 k-points) to 3.5 min (36 atoms, 16 k-points) on 16 vCPUs (Intel Xeon), summing to 16 min.", "UppASD, classical Heisenberg Monte Carlo temperature scan with the model's ground state (4 spins and 24 couplings per cell, supercells of some thousands of spins): 34 s on 16 vCPUs (AMD EPYC).", "Together these used 5.1 vCPU-hours."]}}